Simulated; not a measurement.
{"formula": "Ba7Ti(BO3)6", "space_group": "R-3", "property": "refractive index and optical absorption", "method": {"name": "r²SCAN by independent particles, moved to HSE06's gap, without excitons, local fields, phonons or spin–orbit coupling", "program": "dft", "known_error": "In our tests on 54 crystals with direct gaps over 1.2 eV, it missed the refractive index measured below the gap by 3% on average, while Abbe numbers were about a quarter too high, and absorption near the edge was often only half the measured."}, "notes": ["The onsets share the error of HSE06's gap. In our tests on 35 oxides of early transition metals to which it gave over 4 eV, HSE06's gap was always wider than the measured one, mostly an edge of absorption, by 1.0 eV on average.", "Coordinates of k are in the reciprocal axes of the conventional cell.", "The remaining notes are on the crystal's structure and ground state.", "In a wide-gap oxide of Ti, V, Nb, Ta, Mo or W, the gap in r²SCAN is typically 0 to 15% below the measured edge of absorption, by our tests."], "structure": {"cell": {"a": 13.055, "c": 9.579}, "sites": [["Ba", "3a", 0, 0, 0], ["Ba", "18f", 0.0403, 0.4707, 0.3031], ["Ti", "3b", 0, 0, 0.5], ["B", "18f", 0.0595, 0.1908, 0.2521], ["O", "18f", 0.0079, 0.2544, 0.2098], ["O", "18f", 0.0362, 0.1411, 0.388], ["O", "18f", 0.0386, 0.8633, 0.1707]], "relaxed_in": "r²SCAN", "starting_structure": "a guess, made by putting other elements into another crystal's structure, and relaxing or resizing it with learned potentials"}, "values": {"refractive_index_at_long_wavelengths": 1.78, "electronic_permittivity": 3.16, "refractive_index_at_589_nm": 1.81, "refractive_index_at_589_nm_by_polarisation": {"across c": 1.8, "along c": 1.82}, "birefringence_at_long_wavelengths": 0.015, "birefringence_at_589_nm": 0.019, "abbe_number": 38, "onset_of_direct_absorption_at_1_per_μm_eV": 4.38, "onset_above_band_gap_eV": 0.02, "onset_of_direct_absorption_at_10_per_μm_eV": 4.44, "direct_absorption_at_589_nm_per_μm": 0, "efficiency_of_an_ideal_solar_cell_0.5_μm_thick_by_direct_absorption_percent": 0.0}, "ground_state": {"method": "r²SCAN", "program": "dft", "energy_above_hull_meV_per_atom": 0, "magnetic_order": "none"}, "notes_on_the_results": {"notes": ["Every transition is moved up by 1.29 eV, which makes the least direct gap 4.38 eV, as in HSE06. The band gap in HSE06 is 4.36 eV, and without phonons nothing is absorbed between the two.", "The transition across r²SCAN's least direct gap, at a point near k = (0.04, 0.41, 0.14), is weak: its Kane energy 2|p|²/m is 0.01 eV, as a mean over polarisations (0.02 across c and 0.00 along c). No transition at that point up to 3.0 eV higher has a mean Kane energy of 1 eV. But absorption is strong just above that gap, so the transition across the least direct gap doesn't describe the edge.", "Up to 11 eV, the mean ε₂, smoothed, has 5 peaks, of which the lowest in energy and the most prominent are 1.1 at 4.6 eV, 1.4 at 5.7 eV, 0.60 at 6.8 eV and 2.7 at 8.5 eV."]}, "run_times": {"this_property": ["HSE06 single point with band energies (32 atoms, 3×3×3 k-mesh, bands at 5 k-points): 59 s on 16 vCPUs (AMD EPYC).", "r²SCAN single point with independent-particle optics, 2 runs (32 atoms, 54 k-points): 15 s (1 k-point for the optics, 91 empty bands) and 9.8 min (139 empty bands) on 16 vCPUs (AMD EPYC).", "Together these used 2.9 vCPU-hours."]}}